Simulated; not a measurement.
{"formula": "KCa4(BO3)3", "space_group": "Ama2", "property": "Pockels effect", "method": {"name": "r²SCAN perturbation theory for χ⁽²⁾, the Raman tensors, the Born charges and the vibrations at Γ, in a clamped cell at 0 K and at low optical frequency", "program": "The DFT code, with our own scripts for combining those by Veithen, Gonze and Ghosez's formula", "known_error": "In our tests on ten bulk crystals with gaps over 1.5 eV in r²SCAN, a main entry was typically 16% from the measured one and 0.6 to 1.3 times it, but three or four times off against films of AlN and GaN, and other entries were rougher."}, "notes": ["r is in Voigt's notation, with x, y and z along a, b and c. Symmetry gives the entries that aren't listed, and all change sign in the inverted crystal.", "Each largest value is over all polarisations of the light and directions of the field. The field's sense, which isn't given, is the one that makes r positive, and its parts' signs follow that.", "A field E changes the refractive index n by −n³rE/2.", "The remaining notes are on the crystal's structure and ground state.", "The gap in r²SCAN is typically 20 to 30% too narrow, by our tests."], "structure": {"cell": {"a": 10.602, "b": 11.477, "c": 6.508}, "sites": [["K", "4b", 0.25, 0.0812, 0.0005], ["Ca", "4a", 0, 0, 0.469], ["Ca", "4b", 0.25, 0.3468, 0.2413], ["Ca", "8c", 0.0288, 0.2866, 0.6102], ["B", "4a", 0, 0, 0.8963], ["B", "4b", 0.25, 0.1211, 0.4438], ["B", "4b", 0.25, 0.3267, 0.8184], ["O", "4a", 0, 0, 0.1063], ["O", "4b", 0.25, 0.0342, 0.586], ["O", "4b", 0.25, 0.3523, 0.6134], ["O", "8c", 0.0264, 0.3983, 0.2909], ["O", "8c", 0.1376, 0.1657, 0.3636], ["O", "8c", 0.1379, 0.3087, 0.924]], "relaxed_in": "r²SCAN", "starting_structure": "a measured one from the Crystallography Open Database"}, "values": {"largest_r_pm_per_V": 1.15, "largest_n3r_pm_per_V": 6.04, "largest_n3r_over_the_permittivity_along_the_field_pm_per_V": 0.56, "of_the_largest_r": {"light_polarised": "at θ = 47° from z and φ = 0° from x", "field": "at θ = 66° from z and φ = 0° from x", "electrons_part_pm_per_V": 0.16, "ions_part_pm_per_V": 1.0, "clamped_permittivity_along_the_field": 22.3, "vibrations_that_give_most": [{"frequency_cm-1": 58, "part_pm_per_V": 0.63, "kinetic_energy": "54% on Ca and 45% on O"}, {"frequency_cm-1": 200, "part_pm_per_V": 0.24, "kinetic_energy": "79% on O and 14% on Ca"}]}, "of_the_largest_n3r_over_the_permittivity": {"light_polarised": "at θ = 46° from z and φ = 90° from x", "field": "at θ = 78° from z and φ = 90° from x", "refractive_index": 1.733, "r_pm_per_V": 1.1, "electrons_part_pm_per_V": 0.28, "ions_part_pm_per_V": 0.82, "clamped_permittivity_along_the_field": 10.3, "vibrations_that_give_most": [{"frequency_cm-1": 149, "part_pm_per_V": 0.35, "kinetic_energy": "45% on Ca, 38% on O and 13% on K"}, {"frequency_cm-1": 258, "part_pm_per_V": 0.18, "kinetic_energy": "57% on O and 34% on Ca"}]}, "r_pm_per_V": {"r42": 1.1, "r51": -1.06, "r13": -0.59, "r23": 0.57, "r33": -0.31}, "electrons_parts_pm_per_V": {"r42": 0.27, "r51": -0.12, "r13": -0.12, "r23": 0.28, "r33": -0.12}, "ions_parts_pm_per_V": {"r42": 0.82, "r51": -0.94, "r13": -0.47, "r23": 0.29, "r33": -0.19}, "refractive_indices_for_light_polarised": {"along a": 1.721, "along b": 1.715, "along c": 1.753}}, "ground_state": {"method": "r²SCAN", "program": "dft", "energy_above_hull_meV_per_atom": 0, "magnetic_order": "none"}, "notes_on_the_results": {"notes": ["The electrons' response keeps r²SCAN's own gap, which is about 5.4 eV on its k-mesh, though a mesh can miss the band edges. The cell is clamped, as above its acoustic resonances, so the part that a piezoelectric strain adds is left out.", "An assumed error of 0.06 eV/Å² in the force constants could change the largest r by about 0.15 pm/V.", "The product n³r is largest for about the same light and field as r."]}, "run_times": {"this_property": ["r²SCAN DFPT Raman tensors and χ⁽²⁾ with their ground state (34 atoms, 18 k-points, further k-points of its own for the field's response): 2.4 min on 16 vCPUs (Intel Xeon).", "r²SCAN DFPT Γ-point phonons, permittivity and Born charges with their ground state (34 atoms, 24 k-points, further k-points of its own for the field's response): 1.7 min on 16 vCPUs (AMD EPYC).", "Together these used 66 vCPU-minutes."]}}